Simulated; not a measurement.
{"formula": "Mg2Zr3Au3", "space_group": "P6_3/mcm", "property": "electric field gradients and quadrupole couplings", "method": {"name": "r²SCAN", "program": "dft", "known_error": "These runs use's own PAW data, which differ from the ground state's."}, "notes": ["The gradients are for atoms at rest. Vzz is the tensor's principal value of largest size. A coupling is the size of eQVzz/h, for the isotope's tabulated quadrupole moment Q (Stone, IAEA, INDC(NDS)-0833, 2021).", "Spin–orbit coupling is left out, which can move the gradients at and beside Au. In our tests it moved some heavy elements' by next to nothing, and Bi's in Bi₂Se₃ by over half."], "caution": "Some of these results are doubtful; see the notes after them.", "structure": {"cell": {"a": 8.189, "c": 5.449}, "sites": [["Mg", "4d", "1/3", "2/3", 0], ["Zr", "6g", 0.2511, 0, 0.25], ["Au", "6g", 0.6031, 0, 0.25]], "relaxed_in": "r²SCAN", "starting_structure": "a guess, made by putting other elements into another crystal's structure, and relaxing or resizing it with learned potentials"}, "values": {"sites": {"Mg": {"Vzz_1e21_V_per_m2": 0.14, "asymmetry": 0.0, "isotope": "25Mg", "quadrupole_coupling_size_MHz": 0.661, "highest_NQR_line_MHz": 0.198}, "Zr": {"Vzz_1e21_V_per_m2": -4.38, "asymmetry": 0.26, "isotope": "91Zr", "quadrupole_coupling_size_MHz": 18.6, "highest_NQR_line_MHz": 5.51}, "Au": {"Vzz_1e21_V_per_m2": 8.25, "asymmetry": 0.72, "Vzz_axis": "along c", "isotope": "197Au", "quadrupole_coupling_size_MHz": 109, "highest_NQR_line_MHz": 59.1}}}, "ground_state": {"method": "r²SCAN", "program": "dft", "energy_above_hull_meV_per_atom": 6, "magnetic_order": "none"}, "notes_on_the_results": {"notes": ["By Löwdin's projections in the DFT code, Au's d orbitals hold 9.58 electrons, and dxy + dx²−y² − (dxz + dyz)/2 − dz² is 0.00, with z along the axis of Vzz. These counts move charge from anions to cations, so they compare only between sites with like neighbours, and to about 0.03 electron. A positive imbalance makes Vzz more positive, but uneven p orbitals, which aren't counted, often outweigh it.", "The gradient at Au is less sure than the known error says. Those of linear gold(I) were 11 to 38% too small, and those of square-planar gold(III) up to 1.9 mm/s off, most of all where the measured one is near zero.", "At Mg and Zr, a coarser mesh of k-points may change the gradient by up to a quarter, or by 0.04 × 10²¹ V/m² where it is small."]}, "run_times": {"this_property": ["r²SCAN single point with electric field gradients (16 atoms, 768 k-points): 2.1 min on 4 vCPUs (Intel Xeon).", "r²SCAN single point with electric field gradients on a coarser k-mesh as a check (16 atoms, 324 k-points): 33 s on 4 vCPUs (Intel Xeon).", "r²SCAN single point (16 atoms, 324 k-points): 21 s on 4 vCPUs (AMD EPYC).", "Together these used 12 vCPU-minutes."]}}